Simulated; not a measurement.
{"what": "Modifying a surface, as before an etch: O replaced by 2 F, on bare tetragonal SrTiO₃(001), TiO₂-ended", "coverage": "1 exchange in the cell, which is 0.8 per nm², or 1/4 for each (1×1) cell of the unreconstructed face (a tetragonal cell, with twice the cubic one's area)", "series": "The coverage changes, through 1, 3, 6, 9 and 12 in the cell.", "method": "Plane-wave PAW DFT in our DFT code, with a smooth cutoff centred on 570 eV, a Γ-centred 2×2 mesh, a dipole correction, and Gaussian smearing of 0.02 eV, extrapolated to zero. Slabs and gases were relaxed in r²SCAN+rVV10. RPBE, rev-vdW-DF2 and HSE06 are single points on the r²SCAN+rVV10 structures and lattice, and of those only rev-vdW-DF2 has dispersion. The cell keeps the untreated lattice, so a modified layer can be strained. Energies have no zero-point, thermal or spin–orbit terms, and none is a barrier. Each slab's energy had a search for lower electronic states, spin-polarised ones included (a lighter one in HSE06). Each gas is the lowest of a few shapes, in each functional's own lowest spin, which needn't be the measured ground state.", "starting_surface": "Sr₁₆Ti₂₄O₆₄, over 121.1 Å². The slab was cut from the bulk crystal, with 5 planes, of which the lowest 2 are held. Its back is bare and relaxed. This slab is the plain cut of the crystal's low-temperature form, and leaves out any reconstruction of the real face.", "search": "Basin hopping with short anneals, on the learned potentials PET-MAD-XS and PET-MAD-S (1.6), which have no spin, tried 5,238 structures, with the added atoms on the surface, in its bonds and beneath it. The lowest structures with other added elements were also tried here, first on a learned potential. The surface's own atoms could move, but none was added or lost beyond the exchange, which fixes only the net composition. A structure didn't count if a molecule had come off, if two like added atoms had bonded, if one lay among the held atoms, or if it stood over 6 Å above the starting top. DFT calculated 16 of them and relaxed 8, with PET-MAD-S choosing the optimiser's steps. The lowest in this cell needn't be the real surface's form, nor one that it can reach.", "known_errors": "This surface's values haven't been checked against measurements. On elemental metals, r²SCAN+rVV10 overbound 14 measured adatoms by a mean 12% of their bonds (0.41 eV), and RPBE erred by 5%. Against nine measured enthalpies of reactions among main-group gases, the bare electronic energies were off by a mean 2% (0.16 eV) in r²SCAN+rVV10, 8% in RPBE, 5% in rev-vdW-DF2 and 2% in HSE06. Against four of tungsten's fluorides, which also lack spin–orbit coupling, r²SCAN+rVV10 overbound by a mean 7% (0.9 eV). Removal energies haven't been checked against measurements, and aren't etch rates. They can jump by several eV between coverages, with how well the hole heals. Of about 1,600 whose remaining atoms another calculation also reached, a fifth were over 10% lower with the rest in its lowest known form. RPBE's removal energies can be far below the others'. In one test each on Si, TiN and HfO₂, relaxing the slabs in RPBE at its own volume raised them by 1, 5 and 19% (up to 0.65 eV), which closed under a fifth of that difference. A second search, twice as hard and from another seed, ended over 0.05 eV a cell above or below the first in 3 of 78 plain overlayers, and in 33 of 76 rebuilt layers. Those 33 differed by a median 3% of the mean reaction energy (0.04 eV), and four by over 10%. On the same structures and one k-point, VASP differed from our DFT code by a mean 0.7% in both 173 reaction energies (0.01 eV) and 100 removal energies (0.03 eV).", "lowest_structure_in_r²SCAN+rVV10": "The added atoms lie on the surface, and break none of its back bonds.", "reaction_energies_eV (negative is downhill)": [{"reaction": "O(surface) + 2 HF(g) → 2 F(surface) + H₂O(g)", "mean_from_the_starting_surface": {"r²SCAN+rVV10": -2.62, "RPBE": -2.17, "rev-vdW-DF2": -2.35, "HSE06": -2.46}, "methods_on_its_sign": "they agree"}, {"reaction": "O(surface) + F₂(g) → 2 F(surface) + 1/2 O₂(g)", "mean_from_the_starting_surface": {"r²SCAN+rVV10": -5.76, "RPBE": -5.21, "rev-vdW-DF2": -5.35, "HSE06": -5.66}, "methods_on_its_sign": "they agree"}], "taking_off_an_atom": {"about": "The energy to take one atom of the surface into the gas, alone or with ligands from within 5 Å. PET-MAD-S ranked up to 12 unlike atoms that have enough within that reach, mostly with only their own and the nearest others, and DFT relaxed what the easiest of those left behind. That had no further search, so each value is an upper bound on its reaction's energy in this cell. A lone atom was taken from a modified site. Bonds and moves are net changes, since a like atom can drop into the hole. Only these products were tried.", "from_this_surface": [{"leaves_as": "SrF₂(g)", "its_unpaired_electrons_in_r²SCAN+rVV10": 0, "energy_eV": {"r²SCAN+rVV10": 6.16, "RPBE": 3.35, "rev-vdW-DF2": 5.34, "HSE06": 4.93}, "methods_on_the_sign": "they agree", "bonds_cut": {"Sr–O": 5, "Sr–F": 2, "Ti–F": 3}, "net_bonds_gained_by_the_rest": {"Ti–O": -1}, "its_ligands": "It had none of its 2 ligands, and took 2 from other atoms.", "atoms_tried": 3, "largest_move_of_the_rest_Å": 0.42}]}, "the_modified_layer": {"about": "All in r²SCAN+rVV10, as means over each group. For the surface's own atoms, two numbers are the values before and after the modification. Bonds are judged by distance. A back bond joins two of the starting surface's atoms, other than H and terminal groups, and counts as broken once it's 25% longer or another atom has gone into it. ICOHP (more negative for a stronger covalent bond, and not a bond energy) and the bond order ICOBI come from our DFT code's own, still provisional projection, and compare only between bonds of the same elements. Bader's charges are left out where their basins are in doubt. Löwdin's depend on the projection, and show only trends.", "added_atoms": [{"atoms": "1 F, bonded to 2 Sr and 2 Ti", "height_over_those_Å": 0.81, "Bader_charge_e": -0.82, "Löwdin_charge_e": -0.62, "F–Sr": {"length_Å": 2.589, "range_Å": [2.55, 2.63], "ICOHP_eV": -0.59, "ICOBI": 0.05}, "F–Ti": {"length_Å": 2.14, "ICOHP_eV": -2.14, "ICOBI": 0.23}}, {"atoms": "1 F, bonded to 1 Ti", "height_over_those_Å": 1.76, "Bader_charge_e": -0.65, "Löwdin_charge_e": -0.44, "F–Ti": {"length_Å": 1.779, "ICOHP_eV": -6.02, "ICOBI": 0.86}}], "lowest_and_highest_added_atom_over_the_starting_top_Å": [-0.07, 1.98], "mean_distance_to_the_nearest_like_added_atom_Å": {"F": 2.81}, "the_surface's_atoms": [{"atoms": "2 Sr, bonded to 1 F of the added atoms", "rise_Å": 0.01, "Bader_charge_e": [1.62, 1.63], "change_of_Löwdin_charge_e": 0.0, "back_bonds_an_atom": {"before": 8.0, "kept": 7.0, "lost_in_the_exchange": 1.0, "new": {"O": 1.0}}, "kept_back_bonds": {"to": "O", "length_Å": [2.697, 2.699], "ICOHP_eV": [-0.57, -0.58], "ICOBI": [0.064, 0.065]}}, {"atoms": "1 Ti, bonded to 1 F of the added atoms", "rise_Å": 0.0, "Bader_charge_e": [2.29, 2.28], "change_of_Löwdin_charge_e": 0.01, "back_bonds_an_atom": {"before": 5.0, "kept": 4.0, "lost_in_the_exchange": 1.0}, "kept_back_bonds": {"to": "O", "length_Å": [1.946, 1.87], "ICOHP_eV": [-4.63, -5.57], "ICOBI": [0.732, 0.913]}}, {"atoms": "1 Ti, bonded to 2 F of the added atoms", "rise_Å": 0.31, "Bader_charge_e": [2.29, 2.37], "change_of_Löwdin_charge_e": 0.1, "back_bonds_an_atom": {"before": 5.0, "kept": 4.0, "lost_in_the_exchange": 1.0}, "kept_back_bonds": {"to": "O", "length_Å": [1.902, 1.986], "ICOHP_eV": [-5.14, -4.34], "ICOBI": [0.838, 0.685]}}], "broken_back_bonds_in_the_cell": 0}, "levels_eV": {"about": "The edges are the highest filled and lowest empty levels on the mesh, from the vacuum over the top face. The whole slab's are often states of its untreated back, so the upper half's take only levels with a third or more of their weight above about the starting slab's middle, and can jump by 1 eV or more as a level crosses that share. They are a thin slab's, which may be surface states, and aren't the bulk's ionisation energy or electron affinity.", "edges": {"r²SCAN+rVV10": {"before": {"whole_slab": [-5.5, -3.78], "upper_half": [-5.5, -3.78]}, "after": {"whole_slab": [-5.92, -4.22], "upper_half": [-6.17, -4.22]}}, "HSE06": {"before": {"whole_slab": [-6.16, -3.3], "upper_half": [-6.16, -3.3]}, "after": {"whole_slab": [-6.61, -3.76], "upper_half": [-6.86, -3.76]}}}, "rise_of_the_vacuum_level_over_the_held_atoms'_potential": {"r²SCAN+rVV10": 0.41, "RPBE": 0.41, "rev-vdW-DF2": 0.39, "HSE06": 0.45}}, "other_structures": {"others_that_r²SCAN+rVV10_relaxed_to_within_0.01_to_0.2_eV_a_cell": 7}, "structure": {"about": "Relaxed in r²SCAN+rVV10, in Cartesian Å, and without its 40 deepest atoms.", "cell": [[11.005, 0.0, 0.0], [0.0, 11.005, 0.0], [0.0, 0.0, 27.0]], "added": ["F 5.53 0.02 11.77", "F 6.89 9.67 9.71"], "others": ["Ti 5.30 0.09 10.00", "O 6.89 6.97 9.83", "O 1.42 4.19 9.82", "O 9.59 9.66 9.80", "O 1.37 6.94 9.79", "O 9.61 1.42 9.78", "O 1.36 9.70 9.78", "O 6.90 4.19 9.77", "O 9.65 6.89 9.77", "O 4.12 6.92 9.77", "O 1.36 1.45 9.77", "O 9.68 4.17 9.76", "O 4.09 1.43 9.75", "O 4.16 4.17 9.74", "O 4.13 9.67 9.72", "O 6.88 1.42 9.70", "Ti 8.33 8.10 9.70", "Ti 2.75 8.17 9.70", "Ti 5.51 5.42 9.69", "Ti 10.98 10.92 9.69", "Ti 8.23 2.65 9.69", "Ti 11.00 5.42 9.68", "Ti 2.65 2.74 9.68", "Sr 5.50 8.27 7.98", "Sr 8.19 10.96 7.94", "Sr 2.75 10.96 7.94", "Sr 5.49 2.69 7.93", "Sr 2.76 5.49 7.91", "Sr 0.03 8.21 7.90", "Sr 8.24 5.44 7.90", "Sr 10.97 2.70 7.89", "O 8.25 8.25 7.87", "O 10.98 0.02 7.85", "O 5.54 5.56 7.85", "O 0.04 5.51 7.85", "O 2.71 2.81 7.85", "O 2.72 8.26 7.85", "O 8.27 2.78 7.84", "O 5.50 0.02 7.84", "Ti 5.49 10.93 5.99", "O 4.02 4.27 5.92", "O 6.78 9.54 5.91", "O 9.73 7.01 5.91", "O 4.23 7.02 5.91", "O 4.21 1.52 5.91", "O 4.00 9.76 5.90", "O 9.52 9.76 5.90", "O 9.53 4.27 5.90", "O 6.77 4.06 5.90", "O 1.26 9.56 5.90", "O 1.46 1.31 5.90", "Ti 5.49 5.43 5.89", "Ti 2.77 8.19 5.89", "Ti 10.98 10.92 5.89", "Ti 8.24 8.18 5.89", "O 9.73 1.51 5.89", "Ti 8.25 2.67 5.89", "O 6.98 1.31 5.88", "Ti 2.74 2.67 5.88", "O 1.47 6.81 5.88", "Ti 11.00 5.43 5.88", "O 1.27 4.06 5.87", "O 6.99 6.80 5.87"]}, "second_code": {"method": "r²SCAN+rVV10 single points on the same structures, in our DFT code and in VASP (600 eV), in eV. Both use one k-point, so they compare the codes and aren't converged values.", "O(surface) + 2 HF(g) → 2 F(surface) + H₂O(g)": {"our DFT code": -2.62, "VASP": -2.62}, "taking off SrF₂(g)": {"our DFT code": 6.02, "VASP": 6.0}}, "run_times": ["r²SCAN+rVV10 relaxation of the starting surface in our DFT code, with other functionals' single points (104 atoms): 1,175 s on 16 vCPUs (Intel Xeon).", "r²SCAN+rVV10 relaxations of a gas in our DFT code, with other functionals' single points, 5 runs (2 to 3 atoms): 143 to 1,851 s each on 8 vCPUs (AMD EPYC, Intel Xeon).", "relaxations with the treatment undone, on the learned potential PET-MAD-S (1.6): 144 s on 16 vCPUs (AMD EPYC 9755).", "HSE06 single points in our DFT code, from r²SCAN+rVV10's states, 2 runs (104 to 105 atoms): 51 to 89 s each on one H100.", "basin hopping on the learned potentials PET-MAD-XS and PET-MAD-S (1.6), 2 runs (105 atoms): 939 to 1,319 s each on 16 vCPUs (AMD EPYC, Intel Xeon).", "r²SCAN+rVV10 relaxations of a coverage's candidates in our DFT code, with other functionals' single points (105 atoms): 1,735 s on 16 vCPUs (AMD EPYC).", "relaxations with a learned potential, and not DFT (105 atoms): 2 s on one shared H100.", "r²SCAN+rVV10 relaxations of the surfaces that products leave behind, in our DFT code, with other functionals' single points (102 atoms): 1,339 s on 16 vCPUs (AMD EPYC 9755).", "single point with r²SCAN+rVV10 in our DFT code, 3 runs (102 to 105 atoms): 87 to 108 s each on 16 vCPUs (AMD EPYC, Intel Xeon 6975P-C)."]}